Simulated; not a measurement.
{"material": "amorphous Si₉₁Al₉ oxynitride with 73% N", "nominal_atomic_percent": {"Al": 3.7, "N": 42.99, "O": 15.9, "Si": 37.41}, "how_its_cells_were_made": "The learned potential PET-MAD-S 1.6 cooled 6 melts of about 101 atoms (starting temperature 3700 to 4200 K) at 81 to 92 K/ps, with its pressure corrected to DFT's, to 45% of their starting temperature, and then to 300 K in a few ps. VASP, in r²SCAN+rVV10 without spin, then relaxed each glass's atoms and volume at 0 K. Springs kept the hot anions from pairing. So fast a quench leaves more disorder than a real glass has, and the composition may really crystallise or unmix.", "cell": "Number 4 of 6. One cell's values scatter about the glass's.", "atoms_in_the_cell": {"Al": 4, "N": 44, "O": 16, "Si": 38}, "structure": {"method": "A learned potential's quench, last relaxed in r²SCAN+rVV10 by our DFT code.", "cubic_cell_side_angstrom": 10.558, "positions_angstrom": {"Al": [[5.26, 5.58, 9.08], [5.79, 4.3, 1.59], [0.68, 7.52, 8.45], [2.42, 9.65, 9.71]], "N": [[6.55, 10.51, 2.45], [10.32, 1.82, 4.49], [6.73, 9.5, 9.26], [8.71, 3.96, 0.52], [6.28, 7.62, 0.7], [4.69, 9.99, 4.54], [0.52, 0.84, 7.07], [6.87, 0.3, 6.12], [4.66, 9.58, 7.22], [2.38, 6.28, 4.15], [1.87, 0.33, 4.38], [8.52, 2.92, 6.11], [3.85, 9.14, 0.29], [9.53, 9.92, 5.82], [0.38, 7.83, 2.34], [7.92, 6.69, 9.31], [8.67, 3.97, 8.69], [4.48, 4.48, 5.12], [8.48, 9.57, 0.33], [2.32, 8.3, 8.54], [7.3, 8.27, 6.99], [7.53, 1.72, 10.03], [9.39, 1.1, 1.62], [3.66, 0.78, 2.25], [2.9, 8.75, 2.91], [4.23, 4.22, 7.94], [9.06, 3.43, 3.21], [6.66, 2.75, 7.55], [4.45, 1.78, 6.24], [1.5, 10.22, 0.72], [6.24, 4.38, 10.21], [1.08, 2.05, 2.09], [5.16, 7.49, 8.78], [4.2, 4.93, 2.3], [7.12, 5.3, 2.33], [2.02, 6.32, 1.43], [8.62, 5.69, 6.63], [4.61, 2.14, 9.26], [2.84, 3.92, 0.06], [2.46, 8.63, 5.76], [10.51, 1.74, 9.8], [0.77, 6.62, 6.71], [3.7, 6.69, 6.6], [6.3, 5.48, 7.36]], "O": [[5.63, 7.71, 3.15], [2.35, 0.63, 8.95], [9.63, 7.2, 4.62], [10.11, 8.93, 8.4], [5.45, 2.23, 3.74], [9.21, 9.66, 3.15], [5.71, 2.46, 1.27], [9.94, 5.62, 1.86], [8.59, 0.55, 8.06], [7.25, 8.88, 4.47], [4.17, 6.21, 10.51], [1.93, 2.98, 8.2], [0.17, 6.83, 10.04], [10.46, 4.62, 5.13], [2.93, 2.8, 4.02], [8.24, 7.6, 2.32]], "Si": [[5.94, 8.77, 7.98], [7.83, 4.14, 7.18], [2.32, 1.53, 3.14], [3.62, 5.19, 3.82], [5.01, 2.63, 7.67], [4.67, 5.32, 6.65], [4.76, 7.82, 10.43], [5.13, 0.17, 6.03], [3.21, 3.33, 9.17], [2.18, 6.93, 5.78], [7.88, 9.44, 5.82], [9.02, 2.74, 9.91], [3.41, 8.34, 7.28], [1.95, 7.35, 2.78], [0.4, 0.53, 5.36], [7.67, 1.62, 6.82], [0.38, 6.63, 1.05], [2.98, 9.85, 1.56], [6.03, 2.58, 10.13], [8.36, 10.32, 1.9], [7.5, 8.22, 10.22], [2.97, 9.54, 4.44], [7.96, 4.97, 9.88], [3.18, 5.25, 0.91], [6.76, 6.97, 2.19], [10.07, 2.09, 2.82], [4.36, 2.76, 4.83], [0.46, 0.99, 0.8], [8.7, 4.62, 2.07], [7.85, 0.11, 9.64], [7.59, 6.68, 7.51], [5.33, 1.23, 2.42], [9.94, 10.18, 7.45], [9.57, 3.3, 4.85], [9.53, 8.04, 3.22], [10.03, 6.06, 5.78], [5.95, 9.27, 3.6], [1.17, 1.58, 8.48]]}}, "density": {"method": "The volume that VASP's r²SCAN+rVV10 gave after the learned potential's quench.", "known_error": "It was 4% from the measured density (root mean square) in 45 oxide glasses and dense films.", "g_per_cm3": 2.89}, "thermal_conductivity": {"method": "Calculated by the harmonic theory of Allen and Feldman, in r²SCAN+rVV10 without spin, by our plane-wave PAW DFT code. That relaxed the cell's atoms again at its volume, to 0.003 eV/Å, and found its force constants by perturbation theory, at 500 eV and Γ. They were interpolated to 4×4×4 wavevectors, with the long-ranged forces of the Born charges. A mode's diffusivity sums its couplings to the others by the heat flux, and we gave that sum's delta function a Gaussian's standard deviation of 1.7 meV, which is four spacings of the lower half of the modes. The modes have Bose–Einstein statistics, and the structure is frozen at every temperature. Anharmonicity, the long free paths of sound waves, any electrons' heat and a film's interfaces are left out.", "known_error": "It usually reads low, and it failed its check on films. For about 55 bulk oxide glasses at room temperature, it gave a median 0.8 of the measured value, and 0.65 to 1.1 for eight in ten. About a quarter of those were measured as diffusivities, which we multiplied by our own heat capacities. For 19 oxide and nitride films the median was 0.8 too, but that range was 0.5 to 1.6, and it predicted the changes between one laboratory's films no better than assuming none. In–Zn and In–Ga–Zn oxides read 0.45 to 0.75, and no oxide of Hf or Zr could be checked. Other temperatures are nearly unchecked, and the cold values can be much lower still, as Si₃N₄'s was at 100 K.", "cautions": ["Some of these results are doubtful; see the notes after them."], "at_300_k_w_per_m_k": 1.32, "along_x_y_and_z_at_300_k_w_per_m_k": [1.18, 1.31, 1.48], "by_temperature_w_per_m_k": {"100 K": 0.484, "150 K": 0.78, "200 K": 1.01, "250 K": 1.19, "300 K": 1.32, "400 K": 1.51, "500 K": 1.62, "600 K": 1.69}, "notes_on_the_results": {"cautions": ["In this cell, halving or doubling the Gaussian changes the value at 100 K by 15%."]}}, "dielectric_response": {"method": "Perturbation theory in r²SCAN+rVV10 by our DFT code, on a shifted 2×2×2 mesh, with the ions' part from the harmonic modes at Γ. One soft mode can dominate that part in a cell.", "known_error": "These weren't themselves checked against measurements. In 356 oxide cells both constants were a median 2% above those of a method in VASP, whose static constant erred by about 25% against measured oxides. That one was 1.6 to 1.8 times too high for five of nine films with much La or Zr, and only 0.4 to 0.6 of the four highest measured constants, those of Nb₂O₅, SrTa₂O₆, LaLuO₃ and a bismuth borate.", "electronic_dielectric_constant": 3.59, "static_dielectric_constant": 7.6, "mean_born_charges_e": {"Al": 2.77, "N": -2.33, "O": -2.0, "Si": 3.25}}, "run_times": ["r²SCAN+rVV10 relaxation, perturbation theory with a field and Allen–Feldman sums in our DFT code (102 atoms): 318 s on 16 vCPUs (AMD EPYC)."]}